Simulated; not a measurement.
{"formula": "CoPdGe2", "space_group": "Pmc2_1", "property": "magnetocrystalline anisotropy and orbital moments", "method": {"name": "r²SCAN with spin–orbit coupling, in the projected form, by second variation, summed by tetrahedra, without the spins' canting", "program": "dft", "known_error": "On 20 ferromagnetic metals in our tests, given their measured structures and orders, it had the measured easy direction for 16 and the anisotropy constant within a factor of two for 10, but another order can reverse its sign. r²SCAN has no unique form for spins that can tilt. On 60 random magnets with small cells, in the DFT code but with smearing, older PAW data and coarser k-meshes, the spin–orbit part in its multicollinear form, which we trust less, differed from the projected form's by a median of 21%, and had the other sign for 6."}, "notes": ["The anisotropy is for 0 K, and includes the dipolar energy. We haven't tested the orbital moments against measurements.", "The remaining notes are on the crystal's structure and ground state.", "r²SCAN puts the magnetic metals Cr, Fe and Co too low in energy beside many of their compounds, so one that has been made can seem unstable, most of all where that element is among its competing phases."], "caution": "The crystal's structure or ground state is in some doubt; see the notes after the results.", "values": {"anisotropy_constant_MJ_per_m3": 0.043, "anisotropy_energy_meV_per_magnetic_atom": 0.016, "easy_axis": "b", "hard_axis": "c", "direction_is_clear_of_the_k_point_error": true, "orbital_moments_μB": {"spins along b": {"Co": 0.042}, "spins along a": {"Co": 0.034}}}, "structure": {"cell": {"a": 3.47, "b": 6.158, "c": 5.435}, "sites": [["Co", "2a", 0, 0.0458, 0], ["Pd", "2b", 0.5, 0.4374, 0.0036], ["Ge", "2a", 0, 0.3075, 0.3179], ["Ge", "2b", 0.5, 0.1456, 0.6974]], "relaxed_in": "r²SCAN", "starting_structure": "a calculated one, made by putting other elements into a structure from the Materials Project or the Crystallography Open Database and relaxing it with the learned potential PET-OMat"}, "ground_state": {"method": "r²SCAN", "program": "dft", "energy_above_hull_meV_per_atom": 10, "magnetic_order": "antiferromagnetic"}, "notes_on_the_results": {"notes": ["In the calculated order, spins are opposed in all of the Co–Co pairs at 2.78 Å and in all at 3.47 Å. The real crystal's pattern can be another.", "Spin–orbit coupling is added to the collinear state by second variation. In r²SCAN the spin moments within atomic spheres are Co ±0.71 μB.", "The easiest direction is b. Spins along a cost 0.0155 meV per magnetic atom more, and along c, the hardest, 0.0392. The barrier between the first two is K = 0.043 MJ/m³, to within about 0.004 from the k-points and how they are summed.", "In meV per magnetic atom, the energy along a less that along b is made of +0.0147 from spin–orbit coupling in second variation with smearing, +0.0003 from removing the smearing and +0.0005 from the dipolar fields between the atoms (without a sample's shape). Half the change in each element's spin–orbit energy is Co +0.0028, Pd +0.0051, Ge +0.0072. That splits what two elements cause together equally between them, and would add up to the first part if second order were exact.", "Orbital moments are means over a site's atoms, projected on orthogonalised (Löwdin) atomic orbitals, in second variation, and positive where parallel to the atom's spin.", "The dipolar part is summed over the spin density of the run without spin–orbit coupling. It leaves out each atom's field on itself, taking an atom to be all the points that lie nearest to it. With touching spheres as the atoms, it would be +0.0006 meV per magnetic atom, in place of +0.0005.", "In its projected form, r²SCAN sees the spin density only along the direction that is being tested, so a tilt of the spins away from that direction has no exchange field. Symmetry lets the spins cant when they lie along some of these directions. The projected form leaves out the energy of that canting, which can exceed the whole anisotropy, and reverse its sign.", "The finest k-mesh has 1,728 points. The directions' energies are summed on it by tetrahedra, which have no smearing but converge more slowly with the k-mesh. The density, the spin and orbital moments and the elements' shares have a Gaussian smearing of 0.1 eV. The PAW data and the cutoff, of 561 eV, are the defaults of the DFT code.", "The remaining notes are on the crystal's structure and ground state.", "DFT often gives a metal weak moments that the real one lacks, so this one's may not be real."]}, "run_times": {"this_property": ["r²SCAN single point (16 atoms, 216 k-points, spin-polarised): 67 s on 8 vCPUs (Intel Xeon).", "NumPy and SciPy, dipolar sum over the spin density: 8 s on 8 vCPUs (Intel Xeon).", "r²SCAN single point with force-theorem magnetic anisotropy, continued from the converged state (16 atoms, 216 k-points, 1,728-point k-mesh for the non-self-consistent bands, spin-polarised): 12 min on 8 vCPUs (Intel Xeon).", "Together these used 1.7 vCPU-hours."]}}